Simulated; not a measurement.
{"formula": "Sr2ZnGe2O7", "space_group": "P-42_1m", "property": "elastic stiffness", "method": {"name": "r²SCAN, from the stresses under strains of about 1% with the atoms relaxed, at 0 K", "program": "dft", "known_error": "In our tests of r²SCAN on semiconductors and insulators without moments, the bulk modulus was typically 6% from the measured one (167 crystals), and the shear modulus 4%, mostly too high (57)."}, "notes": ["The constants are the independent ones, in Voigt's notation, with x along a and y in the plane of a and b.", "The first three moduli are a polycrystal's, as Hill's means of Reuss's and Voigt's bounds, and they give the sound speeds and the Debye temperature. The hydrostatic bulk modulus is a single crystal's, in the limit of zero pressure. The minimum conductivity is Cahill's estimate of what vibrations alone would carry in the same solid fully disordered, at high temperature, and isn't the crystal's.", "An elastically stable crystal can still have unstable vibrations.", "The remaining notes are on the crystal's structure and ground state.", "The gap in r²SCAN is typically 20 to 30% too narrow, by our tests."], "structure": {"cell": {"a": 8.153, "c": 5.33}, "sites": [["Sr", "4e", 0.1651, 0.6651, 0.4932], ["Zn", "2a", 0, 0, 0], ["Ge", "4e", 0.3569, 0.8569, 0.0474], ["O", "2c", 0, 0.5, 0.8199], ["O", "4e", 0.3616, 0.8616, 0.7245], ["O", "8f", 0.082, 0.1787, 0.7931]], "relaxed_in": "r²SCAN", "starting_structure": "a measured one from the Crystallography Open Database"}, "values": {"bulk_modulus_GPa": 86.5, "shear_modulus_GPa": 38.4, "young_modulus_GPa": 100, "poisson_ratio": 0.31, "elastically_stable": true, "elastic_constants_GPa": {"C11": 140, "C12": 71.1, "C13": 53.9, "C33": 142, "C44": 32.8, "C66": 48.4}, "density_g_per_cm3": 4.67, "hydrostatic_bulk_modulus_GPa": 86.5, "bulk_modulus_bounds_GPa": [86.5, 86.6], "shear_modulus_bounds_GPa": [37.8, 39.0], "universal_anisotropy_index": 0.16, "bulk_over_shear_modulus": 2.25, "young_moduli_along_x_y_z_GPa": [97.9, 97.9, 115], "linear_compressibilities_along_x_y_z_per_TPa": [3.65, 3.65, 4.27], "longitudinal_sound_speed_km_per_s": 5.43, "transverse_sound_speed_km_per_s": 2.87, "mean_sound_speed_km_per_s": 3.21, "debye_temperature_K": 389, "minimum_lattice_thermal_conductivity_W_per_m_K": 1.0}, "ground_state": {"method": "r²SCAN", "program": "dft", "energy_above_hull_meV_per_atom": 0, "magnetic_order": "none"}, "run_times": {"this_property": ["r²SCAN relaxation in a fixed cell for the elastic constants, 5 runs (24 atoms, 48 k-points): from 10 s (1 step) to 34 s (5 steps) on 16 vCPUs (AMD EPYC), summing to 2.1 min."]}}